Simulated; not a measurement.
{"formula": "HfZr4C5", "space_group": "I4/mmm", "property": "band gap", "method": {"name": "HSE06, without phonons or spin–orbit coupling", "program": "dft", "known_error": "In our tests HSE06 closed several narrow gaps, of up to 0.3 eV, and an optical one of 0.75 eV. A zero can also be false where the real crystal has a lower symmetry."}, "structure": {"cell": {"a": 3.321, "c": 23.494}, "sites": [["Hf", "2a", 0, 0, 0], ["Zr", "4e", 0, 0, 0.1998], ["Zr", "4e", 0, 0, 0.4006], ["C", "2b", 0, 0, 0.5], ["C", "4e", 0, 0, 0.099], ["C", "4e", 0, 0, 0.3002]], "relaxed_in": "r²SCAN", "starting_structure": "a calculated one from the Alexandria database"}, "values": {"band_gap_eV": 0.0}, "ground_state": {"method": "r²SCAN", "program": "dft", "energy_above_hull_meV_per_atom": 3, "band_gap_eV": 0.0, "band_gap_with_spin_orbit_eV": 0.0, "magnetic_order": "none"}, "run_times": {"this_property": ["HSE06 single point with band energies (10 atoms, 144 k-points, bands at 7 k-points): 35 min on 16 vCPUs (AMD EPYC)."]}}